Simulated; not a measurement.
{"formula": "Y4As2PTe", "space_group": "P2/m", "property": "orbital make-up of the electronic states", "method": {"name": "r²SCAN+rVV10, with Löwdin's projections of the states", "program": "our DFT code", "known_error": "In our tests on 61 crystals, our DFT code and VASP agreed within 0.05 eV on a centre and 1 point on a share nine times in ten, but another choice of orbitals often changes a share by 10 to 60% of itself, and typically moves a centre by 0.1 eV, or by 0.3 for an early metal's d and 0.7 for a metal's p."}, "notes": ["Our DFT code projects the states on free atoms' orbitals, made orthogonal by Löwdin's method, and our own script averages over energy, so counts and shares are approximate.", "A shell's centre is the mean energy of the middle 80% of its filled states, over all its element's atoms, and its marks are the means around their 10% and 90% points. Its count includes its share of the bonds, so a formally empty shell has one too.", "Energies are from the Fermi level, and states are counted down to −17 eV. A shell may have gaps between its marks, so its centre is a mean and needn't be a level. Weight in a distant band can pull a mark far out, and the centre too.", "Densities of states are of both spins, and are converged to about 5%, except beside narrow peaks and in dips. Those at the Fermi level are averaged over about 0.1 eV, so beside a steep edge they take in its tail.", "The rest of the states lies in shells that aren't named, such as most elements' outer s, or in no orbital, as between the atoms. Most metals' empty p shells aren't projected on, so their neighbours' counts and shares take in part of that weight.", "The d shell of Y is wide enough to take in part of the neighbours' states, so its weight in the filled states and at the Fermi level can be too high.", "These states are calculated without spin–orbit coupling, which would split Te 5p."], "values": {"filled_shells": {"Y 4d": {"electrons_per_atom": 2.0, "centre_eV": null, "lower_mark_eV": null, "upper_mark_eV": -1.2}, "As 4s": {"electrons_per_atom": 1.5, "centre_eV": -11.14, "lower_mark_eV": -11.6, "upper_mark_eV": -10.4}, "As 4p": {"electrons_per_atom": 4.0, "centre_eV": -3.03, "lower_mark_eV": -4.5, "upper_mark_eV": -2.0}, "P 3p": {"electrons_per_atom": 4.1, "centre_eV": -2.96, "lower_mark_eV": -4.3, "upper_mark_eV": -2.0}, "Te 5s": {"electrons_per_atom": 1.6, "centre_eV": -12.67, "lower_mark_eV": -12.9, "upper_mark_eV": -11.9}, "Te 5p": {"electrons_per_atom": 4.5, "centre_eV": -4.29, "lower_mark_eV": -5.3, "upper_mark_eV": -2.7}}, "states_at_the_fermi_level_per_eV_per_atom": 0.21, "mean_states_per_eV_per_atom_in_ranges_from_the_fermi_level": {"−1.5 to 0 eV": 0.11, "−0.3 to 0 eV": 0.19, "0 to 0.3 eV": 0.3, "0 to 1.5 eV": 0.41}, "shares_at_the_fermi_level_percent": {"Y 4d": 81, "As 4p": 7, "P 3p": 4, "Te 5p": 3, "the rest": 5}, "states_at_the_fermi_level_per_eV_per_atom_of_its_element": {"Y 4d": 0.34, "As 4s": 0.002, "As 4p": 0.062, "P 3p": 0.061, "Te 5s": 0.002, "Te 5p": 0.059}}, "structure": {"cell": {"a": 7.154, "b": 4.125, "c": 7.194, "beta": 109.23}, "sites": [["Y", "2m", 0.2466, 0, 0.7623], ["Y", "2n", 0.2355, 0.5, 0.2303], ["As", "1a", 0, 0, 0], ["As", "1f", 0, 0.5, 0.5], ["P", "1e", 0.5, 0.5, 0], ["Te", "1g", 0.5, 0, 0.5]], "relaxed_in": "r²SCAN+rVV10", "starting_structure": "a calculated one from the Alexandria database"}, "ground_state": {"method": "r²SCAN+rVV10", "program": "our DFT code", "energy_above_hull_meV_per_atom": 39, "magnetic_order": "none"}, "notes_on_the_results": {"notes": ["Part of Y 4d lies far down, among the s bands, which pull its lower mark down to −9.4 eV, and can pull its centre too, which comes out at −3.56 eV, so neither is given as a value.", "Within 1.5 eV of the Fermi level the density of states, per eV and atom and averaged over about 0.1 eV, is highest (0.63) at the upper end of that range. Within 1.5 eV of the Fermi level it is lowest (0.049) at −1.00 eV."]}, "run_times": {"this_property": ["Our DFT code, r²SCAN+rVV10 single point with density of states (8 atoms, 324 k-points, 1,600-point k-mesh for the density of states): 36 s on 16 vCPUs (AMD EPYC)."]}}